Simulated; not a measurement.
{"formula": "Pd6Cu5Sn", "space_group": "Cmmm", "property": "Mössbauer parameters", "of": {"nucleus": "119Sn"}, "method": {"name": "r²SCAN", "program": "dft", "known_error": "In our tests its isomer shifts missed 27 measured ones by 0.12 mm/s on average, and its splittings were typically a quarter off, and too large for tin(II)."}, "notes": ["The parameters are for atoms at rest. Velocities are for the γ ray of 23.87 keV. The splitting has the sign of eQVzz, for the excited level's tabulated quadrupole moment Q of −132 mb (Stone, IAEA, INDC(NDS)-0833, 2021).", "The isomer shift is against CaSnO₃ or SnO₂, from the density at the nucleus by a straight line that is fitted to the measured shifts of 27 sites. How well it ranks similar crystals hasn't been tested.", "Spin–orbit coupling is left out, which can move the gradients at and beside Sn. In our tests it moved some heavy elements' by next to nothing, and Bi's in Bi₂Se₃ by over half."], "values": {"sites": {"Sn": {"isomer_shift_mm_per_s": 1.45, "quadrupole_splitting_mm_per_s": 0.03}}}, "structure": {"cell": {"a": 4.289, "b": 12.827, "c": 6.055}, "sites": [["Pd", "4k", 0, 0, 0.2424], ["Pd", "8n", 0, 0.3311, 0.2445], ["Cu", "2b", 0.5, 0, 0], ["Cu", "4i", 0, 0.1663, 0], ["Cu", "4j", 0, 0.1705, 0.5], ["Sn", "2c", 0.5, 0, 0.5]], "relaxed_in": "r²SCAN", "starting_structure": "a calculated one from the Open Quantum Materials Database"}, "ground_state": {"method": "r²SCAN", "program": "dft", "energy_above_hull_meV_per_atom": 0, "magnetic_order": "none"}, "notes_on_the_results": {"notes": ["At Sn, a coarser mesh of k-points changes the quadrupole splitting by 0.01 mm/s.", "So its gradient, in 10²¹ V/m², isn't given as a value: Vzz = −0.35 along b and η = 0.38.", "By Löwdin's projections, Sn's valence shell holds 1.35 s and 2.77 p electrons, of which the p orbital along the axis of Vzz holds 0.93 electrons, and the two across it 0.92 each on average. These counts move charge from anions to cations, so they compare only between sites with like neighbours, and to about 0.03 electron. In our tests an imbalance of under 0.2 electron followed the gradient poorly. In a few test crystals an s electron was worth about +3.6 mm/s of shift, and a p electron −0.4."]}, "run_times": {"this_property": ["r²SCAN single point with electric field gradients (12 atoms, 1,050 k-points): 30 s on 16 vCPUs (AMD EPYC).", "r²SCAN single point with electric field gradients (12 atoms, 540 k-points): 50 s on 4 vCPUs (AMD EPYC).", "r²SCAN single point (12 atoms, 540 k-points): 70 s on 4 vCPUs (AMD EPYC).", "Together these used 16 vCPU-minutes."]}}